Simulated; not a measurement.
{"formula": "Tl8PaSe6", "space_group": "R-3", "property": "magnetic ordering temperature, exchange couplings and magnons", "method": {"name": "r²SCAN+rVV10 fit to collinear orders' energies, with a classical Monte Carlo", "program": "The DFT code and UppASD 6.0.2", "known_error": "Our tests had too few crystals with such spins to give its error."}, "notes": ["These values belong to the calculated collinear order, which may well not be the real one, and another order would have others.", "The couplings are from the energies of collinear orders, with the relaxed crystal held. 6 runs were made, in cells of up to 30 atoms. The k-meshes have 24 to 25 points.", "The Curie–Weiss temperature is much rougher than an ordering temperature, and can have the wrong sign where couplings compete.", "With the same couplings, quantum spins S would have mean-field and Curie–Weiss temperatures (S + 1)/S times as large as these classical ones.", "The remaining notes are on the crystal's structure and ground state.", "Few compounds of Pa have been made, so a missing competing phase is likelier than usual.", "A partly filled 5f shell has several states in r²SCAN, and a calculation can end in one that is up to 0.1 eV per atom above the lowest, with another gap and another ranking of the magnetic orders.", "r²SCAN puts the filled 5f levels of protactinium too high and the empty ones too low, so the real gap may be much wider than r²SCAN's.", "The ground state's two gaps alone don't show whether spin–orbit coupling has inverted the bands.", "With spin–orbit coupling a gap in r²SCAN+rVV10 is usually too narrow, unless the bands are inverted, so it needn't be nearer the real one than the gap without.", "r²SCAN+rVV10 can choose the wrong magnetic order, or give one to a crystal that really has none."], "caution": "Some of these results are doubtful; see the notes after them.", "structure": {"cell": {"a": 7.678, "c": 28.05}, "sites": [["Tl", "6c", 0, 0, 0.3312], ["Tl", "18f", 0.0096, 0.3481, 0.8799], ["Pa", "3a", 0, 0, 0], ["Se", "18f", 0.0121, 0.3052, 0.0618]], "relaxed_in": "r²SCAN+rVV10", "starting_structure": "a calculated one from the Alexandria database"}, "values": {"curie_temperature_K": null}, "ground_state": {"method": "r²SCAN+rVV10", "program": "dft", "energy_above_hull_meV_per_atom": 22, "magnetic_order": "ferromagnetic", "kind_of_order_is_decided_in_this_method": false}, "notes_on_the_results": {"notes": ["The fit is too poor for any of the figures below to be given as a value. Such a misfit comes from couplings of more than two spins, from orbitals that are filled differently in different orders, or from longer couplings than could be fitted.", "They are fitted to E = −Σ J e·e over pairs of unit vectors, so a positive J favours parallel spins. There are 2 couplings, out to 10.3 Å, which take in those of longer bonds. Of the couplings, 1 is too small to tell from none, and taken as none. The fit misses the energies by 0.10 meV per spin, where those energies span 0.42 meV per spin. The spins are Pa 1.0 μB, by the orders' net moments. Spin–orbit coupling is left out, and the functional describes the f moments of Pa badly, so what follows may be far from the truth.", "The chief couplings in meV, each with the first atom's number of such neighbours: Pa–Pa +0.07 (6 at 7.68 Å).", "All of one atom's couplings add up to: Pa +0.44 meV.", "In the model this order is stable against every small turn, so no spiral, canting or other order lies lower.", "In a classical Monte Carlo (UppASD) it orders at 0.82 K, against 1.7 K in mean field. In one direction its order has next to no stiffness, since its layers or chains are hardly coupled or since couplings cancel, and a lone layer or chain of such spins never quite orders. So the Monte Carlo's figure is only an estimate: the temperature at which the order spreads across the finite sample that was simulated, or across one of its layers. Whether and where the real crystal orders would depend on its anisotropy and on quantum fluctuations, which are left out. The Curie–Weiss temperature is +1.7 K for these classical spins.", "Magnons, by UppASD's linear spin-wave theory without anisotropy: their band is 1.3 meV wide, and some spins twist almost freely, at least in one direction, so no stiffness is given for the long waves.", "The remaining notes are on the crystal's structure and ground state.", "The ground state's moments on protactinium are the spins alone, without the orbital moments that spin–orbit coupling brings. The real moments on protactinium, and their order, may be quite different, or they may vanish.", "The magnetic order is undecided, since the lowest states are too close to rank with confidence. The spins lie 7.7 Å or more apart and hardly couple, so they would be paramagnetic at all but the lowest temperatures."]}, "run_times": {"this_property": ["r²SCAN+rVV10 single point, 6 runs (30 atoms, spin-polarised): from 16 s (25 k-points) to 58 s (24 k-points) on 16 vCPUs, summing to 3.2 min.", "UppASD, classical Heisenberg Monte Carlo temperature scan with the model's ground state and spin waves (1 spin and 3 couplings per cell, supercells of some thousands of spins): 37 s on 16 vCPUs (AMD EPYC).", "Together these used 61 vCPU-minutes."]}}